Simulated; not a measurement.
{"formula": "Sc2SbS", "space_group": "Pnma", "property": "barrier to an atom's migration", "of": {"atom": "S", "mechanism": "interstitial", "path": "the easiest that leads in all three directions"}, "method": {"name": "r²SCAN in a supercell, on paths from nudged elastic bands in the learned potential PET-MAD", "program": "The DFT code, with UPET 0.3.1 and ASE 3.30 for the paths", "known_error": ""}, "notes": ["The barrier is the least energy, above the lowest form of one isolated interstitial, at which the hops that were found join into one network in three directions. The energy to make the interstitial, its binding to other defects, and zero-point motion are left out.", "The supercell has 64 atoms and repeats every 10.4 Å, with the crystal's lattice held. The interstitial is neutral, since the crystal is a metal.", "The potential's own figures and the hops' lengths come from structures that the learned potential PET-MAD relaxed and DFT didn't. The potential was trained on r²SCAN.", "The limiting hop is that of DFT's path, and needn't be the one that sets the potential's own barrier.", "The search follows a limited number of forms and hops, and can miss a lower path.", "Fixed settings of the search for hops, unless a run says otherwise: BFGS relaxes the defect's forms to 0.015 eV/Å or for 150 steps, whichever comes first. Each hop is first relaxed halfway along, in up to 5 of the roomiest ways past the atoms in between. Only hops that may bear on a barrier, and a few more, get a band, by one of those ways. Another way gets one only if its middle lies below that band's top, so a lower way can be missed. A band starts with 5 to 9 images between its ends, and has springs of 1 eV/Å² and the improved tangent. FIRE moves it to 0.3 eV/Å or for 25 steps, and then, with its top image climbing and looser limits for the others, to 0.04 eV/Å or for 80 steps. A band that passes a resting place is split there. A top image that hasn't settled is then moved on its own, by BFGS. A hop is given up if its ends relax to other places, if over 0.12 eV/Å is left on its top image, or if an atom jumps over 2.2 Å between images. In a larger cell BFGS relaxes each form and saddle to 0.01 eV/Å or for 110 steps, with a saddle kept from moving along its unstable mode, or along its band if none is found. It counts as lost there if its fastest atom's distance to one of its 4 nearest neighbours changes by over 0.3 Å. Any band still running 120 minutes into the search is stopped, and so is any relaxation at 180 minutes.", "Fixed settings of the denser bands in PET-MAD: up to 12 hops that still have no saddle, and may decide the easiest path or the barrier that was asked for, get such bands from two starts, and keep the lower. Those have 7 to 35 images between their ends, whatever number the run has set, and springs of 5 eV/Å². FIRE moves them whole for up to 250 steps, and only then do their top images climb, by BFGS. They are given up 220 minutes into the search, and in this potential the search's other two limits on time are 180 minutes longer than usual.", "Fixed settings of DFT's correction of a hop: it takes up to 10 quasi-Newton steps, which start from the potential's force constants and move no atom over 0.2 Å. They end once the next is predicted to change the energy by under 0.02 eV, or 0.06 after the last that is allowed, and that change is added. A saddle whose first forces reach 0.15 eV/Å (rms) is also tested by a step off it, if any step is left.", "The values leave out spin–orbit coupling."], "caution": "Some of these results are doubtful; see the notes after them.", "structure": {"cell": {"a": 6.696, "b": 3.995, "c": 13.206}, "sites": [["Sc", "4c", 0.1611, 0.25, 0.2432], ["Sc", "4c", 0.2381, 0.25, 0.5052], ["Sb", "4c", 0.0932, 0.25, 0.8586], ["S", "4c", 0.4185, 0.25, 0.1033]], "relaxed_in": "r²SCAN", "starting_structure": "a calculated one from the Open Quantum Materials Database"}, "values": {"barrier_in_all_three_directions_eV": 1.1, "hops_calculated_in_DFT": [{"between": "form A and form C", "length_Å": 1.38, "direction": "in the ac plane", "saddle_above_the_lowest_form_eV": 0.57}, {"between": "form A and form A", "length_Å": 3.73, "direction": "in the ac plane", "saddle_above_the_lowest_form_eV": 0.66}, {"between": "form B and form D", "length_Å": 2.24, "saddle_above_the_lowest_form_eV": 0.96}, {"between": "form B and form B", "length_Å": 2.33, "saddle_above_the_lowest_form_eV": 0.97}, {"between": "form D and form D", "length_Å": 2.39, "saddle_above_the_lowest_form_eV": 0.97}, {"between": "form B and form C", "length_Å": 2.62, "direction": "in the ac plane", "saddle_above_the_lowest_form_eV": 1.1}, {"between": "form C and form D", "length_Å": 3.12, "direction": "along ⟨201⟩", "saddle_above_the_lowest_form_eV": 1.11}, {"between": "form A and form B", "atoms_move_by_Å": [2.83, 2.29], "saddle_above_the_lowest_form_eV": 1.11}, {"between": "form A and form D", "atoms_move_by_Å": [2.49, 2.29], "saddle_above_the_lowest_form_eV": 1.11}, {"between": "form A and form B", "length_Å": 3.8, "direction": "along c", "saddle_above_the_lowest_form_eV": 1.55}, {"between": "form A and form B", "length_Å": 3.98, "direction": "in the ac plane", "saddle_above_the_lowest_form_eV": 1.55}], "neighbours_of_the_moving_atom": {"at_the_limiting_saddle": "1 Sb at 2.44 Å and 4 Sc at 2.52 to 2.93 Å", "nearest_other_atom_there": "S at 3.00 Å"}, "by_the_learned_potential_alone": {"barrier_in_all_three_directions_without_size_correction_eV": 1.04, "energies_along_the_limiting_hop_without_size_correction_eV": [0.41, 0.63, 0.96, 1.05, 0.93, 0.71, 0.42], "limiting_hop_bows_by_Å": 0.2}}, "ground_state": {"method": "r²SCAN", "program": "dft", "energy_above_hull_meV_per_atom": 0, "magnetic_order": "none"}, "notes_on_the_results": {"notes": ["As the potential relaxes it in this supercell, without DFT, the interstitial can rest in several forms. Form A is at (0.08, 0.25, 0.69), with 5 Sc at 2.49 to 2.58 Å, 1 Sb at 2.78 Å and 2 S at 2.74 Å. Form B, which is 0.41 eV higher, is at (0.08, 0.25, 0.98), with 3 Sc at 2.45 to 2.50 Å and 1 Sb at 2.48 Å. Form C, which is 0.42 eV higher, is at (0.08, 0.75, 0.38), with 5 Sc at 2.52 to 2.64 Å, 1 Sb at 2.69 Å and 3 S at 2.73 to 3.08 Å. Form D, which is 0.42 eV higher, is at (0.07, 0.25, 0.03), with 4 Sc at 2.43 to 2.60 Å, 3 Sb at 2.80 to 2.97 Å and 1 S at 2.79 Å.", "The barrier isn't corrected for the strain between the defect and its periodic copies, which is often worth 0.1 eV. The potential's correction, from a cell of 256 atoms (18.8 Å), wasn't applied, since the potential misses r²SCAN's energy for a form or saddle here by over 0.2 eV. The potential's own barrier is about the same in both cells, at 1.04 and 1.07 eV.", "On the potential's interstitial and saddle, r²SCAN found forces of 0.12 eV/Å (rms). Relaxing them in r²SCAN moved atoms by up to 0.11 Å. That took 1 step for the interstitial and 1 step for the saddle.", "Of 40 candidate hops, the potential has a finished band for 34. The search dropped 2 of the 40 beforehand, for lying over about 5 eV halfway or for sliding to another resting place. With no correction for the cell's size, it has the limiting hop's top at 1.05 eV. The lowest hops that this calculation left to the potential are one from form B to form D, of 0.78 Å, with its top at 0.47 eV; one from form A to form A, in which 2 atoms move together, by 2.29 and 2.29 Å, at 0.63 eV. Those with no finished band include one from form C to form D, of 4.01 Å, whose roughly relaxed middle lies at 1.42 eV.", "The easiest path, which crosses the crystal along b, takes 0.90 eV, by a calculation that rests partly on structures which only the potential relaxed.", "In the supercell the potential has 0.63 eV for the saddle that limits its own easiest path, and on the same structures, with no atom moved, a second potential, PET-OMat, has 0.70 eV."]}, "run_times": {"this_property": ["The learned potential PET-MAD, relaxations and nudged elastic bands for an interstitial's hops, then single points of the smaller cell in PET-OMat (65 atoms, at least 34 paths, minima and saddles relaxed again with 257 atoms): 1.7 h on 16 vCPUs (AMD EPYC).", "The learned potential PET-MAD, finite-difference Hessian to precondition DFT's steps, 12 runs (65 atoms): 37 to 60 s each on 4 vCPUs, summing to 9.3 min.", "r²SCAN single point, 27 runs (65 atoms, 36 k-points): 67 s to 4.4 min each on 16 vCPUs (Intel Xeon), summing to 60 min.", "Together these used 44 vCPU-hours."]}}